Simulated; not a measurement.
{"reaction": "Si(NMe2)2(OiPr)2 → Si(NMe2)2(OiPr) + OiPr", "what": "Loss of OiPr from bis(dimethylamino)diisopropoxysilane as a radical, in the gas", "ligands": {"NMe2": "dimethylamido", "OiPr": "isopropoxo"}, "about": "Each species is calculated as one uncharged molecule in vacuum, in its lowest form found, whatever its form in a real solid, liquid or vapour. Molecules are chosen to fill series, and some have never been made.", "series": ["Loss of OiPr from M(NMe2)2(OiPr)2 as a radical, in the gas", "Loss of X from Si(NMe2)2X2 as a radical, in the gas", "Loss of OiPr from Si(OiPr)ₙ(NMe2)₄₋ₙ as a radical, in the gas"], "method": {"program": "The DFT code, in Gaussian basis sets, with all electrons and scalar relativity (X2C).", "structures": "Shapes, conformers and spins were searched with the learned potential OrbMol-v2. The lowest few of each spin were then relaxed in PBE0-D3(BJ), which also gave the harmonic vibrations. That used x2c-TZVPPall on C and H, and the energies' basis on other atoms.", "energies": "Single points on those structures, each with a search for lower electronic states, in x2c-TZVPPall (quadruple zeta from K on) with added diffuse functions, and with no counterpoise correction. Open shells are unrestricted, and so is a singlet where that lowers it. Each species has the spin that is lowest in ωB97M-V, which is the main method. ωB97M(2) is a double hybrid.", "CCSD(T)": "On restricted Hartree–Fock orbitals, in x2c-TZVPPall, plus MP2's change on going to x2c-QZVPPall with added diffuse functions. Hf to Hg instead have cc-pwCVTZ-PP and cc-pwCVQZ-PP, with core potentials. The valence is correlated, with any shells just under it, and the rest is frozen. It isn't extrapolated to a complete basis.", "thermal_terms": "An ideal gas at 1 bar, of rigid rotors with PBE0-D3(BJ)'s unscaled harmonic vibrations. The entropy of modes under about 100 cm⁻¹ is damped by Grimme's formula. Only one conformer counts, so entropies and free energies of floppy molecules are rough. All the methods share these terms, and the spin–orbit shift.", "charges_and_bond_orders": "Intrinsic charges and spin populations come from the DFT code's own form of intrinsic atomic orbitals, and bond orders are Wiberg–Mayer indices in similar orbitals.", "spin_orbit_coupling": "Only degenerate radicals' first-order lowering is counted, from their PBE0 orbitals, or for a free atom from the DFT code's built-in PBE atom."}, "check_against_measurements": "This reaction counts as unchecked, as the check had too few cases like it. On 36 measured main-group bond enthalpies (nearly all to H, halogens or alkyls, and none of them to Ga or In), ωB97M-V is off by a mean of 10 kJ/mol (3.1%), and passes the marks that were set beforehand.", "check_of_the_search": "Of 139 random reactions that were searched again, with 2.5 times the effort and other random starts, 0 of 263 species and 2 of 32 saddles came out over 4 kJ/mol lower. The largest fall in a barrier was 41 kJ/mol (13%). The reaction enthalpies moved by a mean of 0.1 kJ/mol (0.04%). That leaves out 1 whose repeat hadn't ended.", "products_less_reactants": {"enthalpy_at_298_K_kJ_per_mol": {"ωB97M-V": 527.7, "PBE0-D3(BJ)": 491.6, "r²SCAN-D4": 483.0, "ωB97M(2)": 524.4, "CCSD(T)": 527.3}, "agreement": "The 5 values agree on its sign. They span 45 kJ/mol, or 8% of ωB97M-V's.", "its_parts_kJ_per_mol": {"ωB97M-V electronic energy": 541.4, "spin–orbit shift": 0.0, "PBE0-D3(BJ) zero-point energy": -15.0, "heating to 298 K": 1.3}, "PBE0-D3(BJ)_entropy_at_298_K_J_per_mol_K": 210, "ωB97M-V_Gibbs_energy_at_1_bar_kJ_per_mol": {"298 K": 465, "500 K": 420, "700 K": 375}, "D3(BJ)_dispersion's_part_of_PBE0's_value_kJ_per_mol": 23.1}, "the_broken_bond_in_PBE0-D3(BJ)": {"ligand": "OiPr", "distances_Å": {"Si–O": 1.644}, "bond_order": 0.74, "relaxed_force_constant_N_per_m": 447, "ligand's_intrinsic_charge_e": -0.46, "ligand's_Bader_charge_e": -0.83, "electronic_energy_to_part_the_unrelaxed_fragments_kJ_per_mol": 513, "their_relaxation_afterwards_kJ_per_mol": {"the rest": -2, "the ligand": -6}}, "ceilings_on_the_rate": {"method": "A rough ceiling, as no path was searched: the equilibrium constant, times the rate at which the two products would rejoin if every collision of hard spheres 5 Å across did so, and at most kT/h. A barrier to rejoining, a change of spin or the need to line up makes the real rate lower, perhaps by powers of ten. It's the forward rate alone, in the high-pressure limit, so a small molecule at a reactor's pressure can be far slower, and a surface far faster. The rates aren't checked against measurements, and an error of 10 kJ/mol changes one 8-fold at 300 °C. The methods share their entropies, whose error can be tenfold too, and isn't in the spread.", "200 °C": {"log10_of_the_rate_per_s": {"ωB97M-V": -37.3, "PBE0-D3(BJ)": -33.3, "r²SCAN-D4": -32.4, "ωB97M(2)": -36.9, "CCSD(T)": -37.2}, "spread_across_methods_in_powers_of_ten": 4.9, "in_ωB97M-V": {"set_by": "the products' parting", "ΔH_kJ_per_mol": 527, "log10_of_the_prefactor_of_exp(−ΔH/RT)_per_s": 20.9}}, "300 °C": {"log10_of_the_rate_per_s": {"ωB97M-V": -27.1, "PBE0-D3(BJ)": -23.8, "r²SCAN-D4": -23.0, "ωB97M(2)": -26.8, "CCSD(T)": -27.0}, "spread_across_methods_in_powers_of_ten": 4.1, "in_ωB97M-V": {"set_by": "the products' parting", "ΔH_kJ_per_mol": 526, "log10_of_the_prefactor_of_exp(−ΔH/RT)_per_s": 20.8}}, "400 °C": {"log10_of_the_rate_per_s": {"ωB97M-V": -19.9, "PBE0-D3(BJ)": -17.1, "r²SCAN-D4": -16.4, "ωB97M(2)": -19.6, "CCSD(T)": -19.9}, "spread_across_methods_in_powers_of_ten": 3.5, "in_ωB97M-V": {"set_by": "the products' parting", "ΔH_kJ_per_mol": 525, "log10_of_the_prefactor_of_exp(−ΔH/RT)_per_s": 20.8}}}, "species": [{"species": "Si(NMe2)2(OiPr)2", "name": "bis(dimethylamino)diisopropoxysilane", "formula": "C10H26N2O2Si", "spin": "singlet", "starts_relaxed": {"by the learned potential": 48, "by DFT, until clearly higher": 2}, "in_PBE0-D3(BJ)": {"bonds_to_the_centre": [{"ligand": "NMe2", "count": 2, "distances_Å": {"Si–N": 1.702}, "bond_order": 0.84, "relaxed_force_constant_N_per_m": 454, "ligand's_intrinsic_charge_e": -0.36}, {"ligand": "OiPr", "count": 2, "distances_Å": {"Si–O": 1.644}, "bond_order": 0.74, "relaxed_force_constant_N_per_m": 447, "ligand's_intrinsic_charge_e": -0.46}], "angles_degrees": {"N–Si–N": [110], "N–Si–O": [103, 116], "O–Si–O": [109]}, "centre's_charge_e": {"intrinsic": 1.63, "Bader": 3.21}, "dipole_moment_D": 0.41, "highest_filled_level_eV": -6.09, "orbital_gap_eV": 5.87, "zero_point_energy_kJ_per_mol": 957.3, "entropy_at_298_K_J_per_mol_K": 617, "strongest_harmonic_infrared_bands_[cm⁻¹,km/mol]": [[1038, 458], [1058, 322], [2981, 387], [3017, 228], [3132, 182]], "atoms_Å": "Si 0.000 0.000 0.000; C -1.514 0.325 2.249; N -1.020 0.899 1.024; C -1.627 2.162 0.690; H -1.011 -0.620 2.458; H -2.595 0.131 2.206; H -1.336 0.997 3.100; H -2.714 2.066 0.548; H -1.195 2.558 -0.226; H -1.467 2.896 1.490; C 1.790 -2.036 0.671; N 1.251 -0.720 0.902; C 2.006 0.057 1.852; H 2.811 -1.992 0.265; H 1.163 -2.583 -0.030; H 1.837 -2.608 1.607; H 1.546 1.035 1.996; H 3.043 0.215 1.523; H 2.046 -0.444 2.828; C 0.824 1.410 -3.457; C 1.341 0.769 -2.188; C 2.745 1.221 -1.842; O 0.458 1.106 -1.127; H 1.472 1.174 -4.304; H 0.790 2.496 -3.340; H -0.183 1.058 -3.684; H 1.346 -0.321 -2.324; H 3.088 0.737 -0.927; H 2.762 2.302 -1.686; H 3.441 0.975 -2.646; C -1.581 -2.004 -2.849; C -1.798 -1.125 -1.636; C -3.073 -1.470 -0.894; O -0.686 -1.283 -0.767; H -2.414 -1.911 -3.550; H -1.499 -3.049 -2.544; H -0.662 -1.726 -3.366; H -1.856 -0.079 -1.967; H -3.943 -1.360 -1.544; H -3.033 -2.503 -0.540; H -3.202 -0.816 -0.031"}}, {"species": "Si(NMe2)2(OiPr)", "name": "bis(dimethylamido)(isopropoxo)silicon", "formula": "C7H19N2OSi", "spin": "doublet", "⟨S²⟩_in_ωB97M-V": 0.752, "starts_relaxed": {"by the learned potential": 32, "by DFT, until clearly higher": 2}, "in_PBE0-D3(BJ)": {"bonds_to_the_centre": [{"ligand": "NMe2", "count": 2, "distances_Å": {"Si–N": 1.717}, "bond_order": 0.93, "relaxed_force_constant_N_per_m": 412, "ligand's_intrinsic_charge_e": -0.31}, {"ligand": "OiPr", "count": 1, "distances_Å": {"Si–O": 1.655}, "bond_order": 0.79, "relaxed_force_constant_N_per_m": 413, "ligand's_intrinsic_charge_e": -0.45}], "angles_degrees": {"N–Si–N": [108], "N–Si–O": [103, 116]}, "centre's_charge_e": {"intrinsic": 1.12, "Bader": 2.37}, "centre's_intrinsic_spin_population": 0.72, "dipole_moment_D": 0.78, "highest_filled_level_eV": -4.98, "orbital_gap_eV": 3.55, "zero_point_energy_kJ_per_mol": 694.3, "entropy_at_298_K_J_per_mol_K": 527, "strongest_harmonic_infrared_bands_[cm⁻¹,km/mol]": [[1016, 177], [1028, 189], [1047, 175], [2983, 250], [2991, 181]], "atoms_Å": "Si 0.000 0.000 0.000; C 0.178 2.752 0.403; N 0.813 1.457 0.407; C 2.253 1.525 0.390; H 0.457 3.343 -0.480; H 0.480 3.324 1.289; H -0.904 2.643 0.420; H 2.681 0.522 0.371; H 2.624 2.036 1.288; H 2.629 2.075 -0.482; C 1.065 -1.197 2.268; N 0.747 -1.285 0.863; C 0.903 -2.607 0.313; H 0.934 -0.173 2.622; H 2.104 -1.493 2.458; H 0.420 -1.850 2.873; H 0.249 -3.339 0.808; H 0.660 -2.603 -0.751; H 1.935 -2.964 0.423; C -2.817 -1.405 1.485; C -2.634 -0.591 0.219; C -3.877 0.185 -0.153; O -1.572 0.337 0.395; H -3.049 -0.746 2.323; H -1.906 -1.956 1.724; H -3.634 -2.121 1.369; H -2.383 -1.272 -0.607; H -4.721 -0.489 -0.312; H -4.136 0.883 0.647; H -3.712 0.757 -1.067"}}, {"species": "OiPr", "name": "isopropoxyl radical", "formula": "C3H7O", "smiles": "CC(C)[O]", "spin": "doublet", "⟨S²⟩_in_ωB97M-V": 0.754}], "run_times": ["search over shapes, conformers and spins, with the learned potential OrbMol-v2, 3 runs (11 to 41 atoms): 14 to 368 s each on 4 vCPUs (AMD EPYC).", "PBE0-D3(BJ) relaxations and vibrations, in the DFT code, 2 runs (30 to 41 atoms): 198 to 380 s each on 16 vCPUs (AMD EPYC).", "single points in four functionals, with PBE0's charges and bond orders, in the DFT code, 2 runs (30 to 41 atoms): 89 to 327 s each on 16 vCPUs (AMD EPYC).", "PBE0-D3(BJ) relaxations and vibrations, in the DFT code (11 atoms): 35 s on 4 vCPUs (AMD EPYC).", "single points in four functionals, with PBE0's charges and bond orders, in the DFT code (11 atoms): 49 s on 4 vCPUs (AMD EPYC).", "CCSD(T) in a triple-zeta basis, and MP2 in a quadruple-zeta one, in the DFT code, 2 runs (30 to 41 atoms): 79 to 100 s each on one H200.", "CCSD(T) in a triple-zeta basis, and MP2 in a quadruple-zeta one, in the DFT code (11 atoms): 95 s on 8 vCPUs (AMD EPYC).", "PBE0-D3(BJ) single points of the two unrelaxed fragments, in the DFT code (30 atoms): 19 s on 16 vCPUs (AMD EPYC)."]}